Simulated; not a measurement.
{"formula": "Ca4RhAg", "space_group": "C2/c", "property": "surface energy and work function", "of": {"face": "(0 1 0)", "termination": "2 Ca, with Ag at 0.47 Å beneath it as cut"}, "method": {"name": "r²SCAN on a slab", "program": "dft", "known_error": "In our r²SCAN tests, work functions were 0.2 eV too low on average and up to 0.7 (37 faces of 16 crystals), and five elements' mean surface energies within 21% of measurement; compounds' are untested."}, "notes": ["The surface stress is rough: in our test on one face of a metal, it went from 0.8 to 1.9 N/m with the mesh and the thickness.", "The cut breaks 7.8 Ca–Ag (3.22 Å) and 7.8 Ca–Ca (3.82 Å) bonds per nm², for the two new faces together.", "The slab is bare and stoichiometric. A learned potential (PET-OMat) chose its cut and starting positions, from which r²SCAN relaxed it. A reconstruction may have been missed, and no other thickness was tried."], "values": {"surface_energy_J_per_m2": 0.5, "work_function_eV": 2.82, "tensile_surface_stress_averaged_over_directions_N_per_m": -0.2, "outer_atoms_move_out_from_slab_middle_A": {"Ca": -0.06}}, "structure": {"cell": {"a": 9.346, "b": 13.703, "c": 6.463, "beta": 122.2}, "sites": [["Ca", "8f", 0.1176, 0.1711, 0.0898], ["Ca", "8f", 0.2111, 0.4386, 0.2854], ["Rh", "4e", 0, 0.0008, 0.25], ["Ag", "4e", 0, 0.6369, 0.25]], "relaxed_in": "r²SCAN", "starting_structure": "a calculated one from the Alexandria database", "slab": {"atoms": 24, "thickness_A": 13.7, "surface_cell": {"a": 6.46, "b": 8.05, "gamma": 100.6}}}, "ground_state": {"method": "r²SCAN", "program": "dft", "energy_above_hull_meV_per_atom": 0, "magnetic_order": "none"}, "run_times": {"this_property": ["The learned potential PET-OMat, first guess at the structure, which DFT may not use (12 atoms): 9 s on 4 vCPUs (AMD EPYC).", "The learned potential PET-OMat, screening and relaxations of candidate slabs, 3 runs (at most 112 atoms): from 47 s (1 face) to 3.5 min (14 faces) on 16 vCPUs, summing to 5.6 min.", "r²SCAN relaxation in a fixed cell, 4 runs (24 atoms, cell with vacuum): from 32 s (30 k-points, 5 steps) to 62 s (25 k-points, 5 steps) on 16 vCPUs (AMD EPYC), summing to 3.0 min.", "r²SCAN single point, 7 runs: from 28 s (24 atoms, 63 k-points, cell with vacuum) to 79 s (24 atoms, 49 k-points, cell with vacuum) on 16 vCPUs, summing to 5.7 min.", "Together these used 3.8 vCPU-hours.", "These runs were for 4 cuts of its faces together."]}}